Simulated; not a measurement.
{"formula": "HgSnGeO5", "space_group": "C2/c", "property": "spin–orbit splittings at the band edges", "method": {"name": "r²SCAN with spin–orbit coupling", "program": "dft", "known_error": "In our tests on 11 semiconductors with no atom heavier than tellurium, r²SCAN's split-off energies were typically 5% under the measured ones (in Carrier and Wei, arXiv:cond-mat/0403409), while its gaps are usually too narrow, and its spin splittings have had only one test against measurement (Sakano et al., arXiv:1205.3005)."}, "notes": ["The bands, and so the gap, were made self-consistent with spin–orbit coupling, with no atom moved.", "The crystal has an inversion, which with time reversal keeps every level twofold, so no band's spins are split.", "Coordinates of k are in the reciprocal axes of the conventional cell.", "The remaining notes are on the crystal's structure and ground state.", "The gap of an oxide of Zn, Cd, In or tetravalent Sn in r²SCAN is often half the real one."], "values": {"r²SCAN_gap_without_the_coupling_eV": 1.7, "r²SCAN_gap_with_the_coupling_eV": 1.64, "valence_top_at": "zone-boundary point k = (0, 1, 0)", "conduction_bottom_at": "Γ", "valence_spin_splitting_meV": 0, "valence_spin_splitting_coefficient_α_eV_Å": 0, "conduction_spin_splitting_meV": 0, "conduction_spin_splitting_coefficient_α_eV_Å": 0}, "structure": {"cell": {"a": 7.115, "b": 8.881, "c": 7.522, "beta": 115.77}, "sites": [["Hg", "4e", 0, 0.3274, 0.25], ["Sn", "4a", 0, 0, 0], ["Ge", "4e", 0, 0.6762, 0.25], ["O", "4e", 0, 0.0856, 0.25], ["O", "8f", 0.0923, 0.2127, 0.6135], ["O", "8f", 0.185, 0.4538, 0.9059]], "relaxed_in": "r²SCAN", "starting_structure": "a calculated one from the Alexandria database"}, "ground_state": {"method": "r²SCAN", "program": "dft", "energy_above_hull_meV_per_atom": 14, "magnetic_order": "none"}, "notes_on_the_results": {"notes": ["Without the coupling, neither edge is a threefold level that lies clear of the other bands, so no split-off energy is given."]}, "run_times": {"this_property": ["r²SCAN+SOC single point with band energies (16 atoms, 45 k-points, with a search for the band edges over many further k-points): 28 s on 16 vCPUs (Intel Xeon)."]}}